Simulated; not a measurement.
{"formula": "ZnBe2S3", "space_group": "Fdd2", "property": "core-level binding energy in X-ray photoemission", "of": {"line": "Zn 2p3/2"}, "method": {"name": "HSE06 without the valence electrons' spin–orbit coupling, with a core electron taken out of one atom in a supercell of 72 atoms, and the valence electrons relaxed (ΔSCF)", "program": "dft", "known_error": "In our tests without moments, this calculation in HSE06 put 15 measured lines of elements past Ti too low by 0.4 to 2.8 eV, so only differences between one element's crystals should be set against measurements."}, "notes": ["The hole leaves the supercell charged. The DFT code adds 0.38 eV for its periodic images, with the electrons' permittivity of 5.1 to 5.2 that it gives in r²SCAN.", "Counted from the valence band's top, an energy tells as much of that top as of the atom's charge, and a spectrum that is counted from the Fermi level would lie higher.", "The energies are the calculation's own, with no measured line to set their scale. In the supercell, the DFT code's search for a lower state of the electrons was off. Satellites, vibrations and surfaces are left out.", "The remaining notes are on the crystal's structure and ground state.", "The gap in r²SCAN is typically 20 to 30% too narrow, by our tests."], "structure": {"cell": {"a": 7.148, "b": 21.424, "c": 10.031}, "sites": [["Zn", "16b", 0.0017, 0.1696, 0], ["Be", "8a", 0, 0, 0.0005], ["Be", "8a", 0, 0, 0.4999], ["Be", "16b", 0.0009, 0.1656, 0.4991], ["S", "16b", 0.0018, 0.2576, 0.1332], ["S", "16b", 0.0161, 0.4212, 0.6233], ["S", "16b", 0.0162, 0.0825, 0.6174]], "relaxed_in": "r²SCAN", "starting_structure": "a calculated one from the Alexandria database"}, "values": {"binding_energy_from_the_valence_band_top_eV": 1017.77, "counted_from": "the valence band's top"}, "ground_state": {"method": "r²SCAN", "program": "dft", "energy_above_hull_meV_per_atom": 19, "magnetic_order": "none"}, "notes_on_the_results": {"notes": ["The same calculation in plain r²SCAN gives 1023.50 eV. Part of that difference is the core's own, and alike in all of the element's crystals."]}, "run_times": {"this_property": ["HSE06 single point (24 atoms, 12 k-points): 20 s on 16 vCPUs (AMD EPYC).", "r²SCAN DFPT permittivity and Born charges with their ground state (24 atoms, 32 k-points, further k-points of its own for the field's response): 39 s on 16 vCPUs (AMD EPYC).", "pydefect, image-charge correction: 2 s on 4 vCPUs (AMD EPYC).", "HSE06 ΔSCF core-level binding energy from a ground state and a spin-polarised core-hole run (72 atoms, 4 k-points): 9.7 min on 32 vCPUs (AMD EPYC).", "r²SCAN single point (24 atoms, 12 k-points): 11 s on 4 vCPUs (AMD EPYC).", "r²SCAN ΔSCF core-level binding energy from a ground state and a spin-polarised core-hole run (72 atoms, 4 k-points): 56 s on 16 vCPUs (AMD EPYC).", "Together these used 5.7 vCPU-hours."]}}